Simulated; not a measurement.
{"formula": "Cs2BaPaSe4", "space_group": "P2/m", "property": "relaxed structure and formation energy", "method": {"name": "r²SCAN+rVV10", "program": "dft", "known_error": "On compounds of Pa to Cm in our tests, with or without rVV10, it missed over 50 measured formation enthalpies by 0.07 to 0.08 eV per atom and 147 volumes by 2.2% on average. Its competing phases and elements may have used any of our builds. Put on one zero, their energies agreed within 0.13 meV per atom in nine of ten, but about one magnetic run in fifty ended in another state."}, "notes": ["A learned potential took the relaxation's first steps, and DFT finished it. No distortion of lower symmetry was looked for, except any that an order of spins or orbitals brings, so the crystal may be unstable against one.", "The values with spin–orbit coupling rest on a further run, with no atom moved and the spins started along c. All the others leave it out. With Pa to Cm we haven't tested the coupling's effect on the formation energy against measurement, and it can differ much between functionals and between programs.", "The hull is built from a list of measured and predicted phases of these elements, in the same method. Most of those were relaxed by a learned potential and then loosely by DFT, which in a few left the potential's cell as it was.", "In our tests the cohesive energies of Th to Cm missed by up to 1 eV per atom.", "A label such as Cs1 counts that element's sites, in the structure's order.", "The formation energy is relative to bcc Cs, bcc Ba, tetragonal Pa and trigonal Se.", "Our list of phases has no other structure of this formula, so none was compared.", "Few compounds of Pa have been made, so a missing competing phase is likelier than usual.", "A partly filled 5f shell has several states in r²SCAN, and a calculation can end in one that is up to 0.1 eV per atom above the lowest, with another gap and another ranking of the magnetic orders.", "The moments on protactinium are the spins alone, without the orbital moment, which opposes the spin and is usually as large or larger. The real moments on protactinium, and their order, may be quite different, or they may vanish.", "Protactinium has no stable isotope, so this crystal is radioactive.", "Its gap is called direct or indirect in the zone of the magnetic cell, which is twice as large as the crystal's primitive cell and folds its bands. r²SCAN puts the filled 5f levels of protactinium too high and the empty ones too low, so the real gap may be much wider than r²SCAN's.", "With spin–orbit coupling a gap in r²SCAN+rVV10 is usually too narrow, so it needn't be nearer the real one than the gap without.", "r²SCAN+rVV10 can choose the wrong magnetic order, or give one to a crystal that really has none."], "caution": "Some of these results are doubtful; see the notes after them.", "structure": {"cell": {"a": 7.944, "b": 4.472, "c": 8.675, "beta": 107.16}, "sites": [["Cs", "1a", 0, 0, 0], ["Cs", "1e", 0.5, 0.5, 0], ["Ba", "1f", 0, 0.5, 0.5], ["Pa", "1g", 0.5, 0, 0.5], ["Se", "2m", 0.2698, 0, 0.696], ["Se", "2n", 0.2969, 0.5, 0.3107]], "relaxed_in": "r²SCAN+rVV10", "before_relaxation": {"source": "a calculated one from the Alexandria database", "space_group": "P2/m", "cell": {"a": 8.047, "b": 4.523, "c": 8.774, "beta": 107.38}, "sites": [["Cs", "1a", 0, 0, 0], ["Cs", "1e", 0.5, 0.5, 0], ["Ba", "1f", 0, 0.5, 0.5], ["Pa", "1g", 0.5, 0, 0.5], ["Se", "2m", 0.2722, 0, 0.6939], ["Se", "2n", 0.2989, 0.5, 0.3129]]}}, "values": {"formation_energy_eV_per_atom": -1.819, "energy_above_hull_meV_per_atom": 0, "cohesive_energy_eV_per_atom": 4.5, "band_gap_eV": 0.85, "gap_is_direct": true, "least_direct_gap_eV": 0.85, "density_g_per_cm3": 5.36, "volume_Å3_per_atom": 36.81, "magnetic_order": "antiferromagnetic", "kind_of_order_is_decided_in_this_method": false, "net_moment_μB_per_formula_unit": 0.0, "formation_energy_with_spin_orbit_eV_per_atom": -1.817, "band_gap_with_spin_orbit_eV": 0.69, "dimensions_of_bonding": 3, "is_polar": false, "nearest_neighbours_Å": {"Pa–Se": 2.84, "Ba–Se": 3.21, "Cs–Se": 3.53}, "neighbours": {"Cs1": "6 Se (4 at 3.75 and 2 at 3.86 Å) [CsSe₆ octahedron, angles 73 to 107°]", "Cs2": "6 Se at 3.53 Å", "Ba": "6 Se (4 at 3.21 and 2 at 3.25 Å) [BaSe₆ octahedron, angles 78 to 102°]", "Pa": "6 Se (2 at 2.84 and 4 at 2.96 Å) [PaSe₆ octahedron, angles 82 to 98°]", "Se1": "1 Pa at 2.84 Å, 2 Ba at 3.21 Å and 3 Cs (2 at 3.53 and 1 at 3.86 Å)", "Se2": "2 Pa at 2.96 Å, 1 Ba at 3.25 Å and 3 Cs (1 at 3.53 and 2 at 3.75 Å)"}, "lowest_mixture_of_other_formulas": [{"formula": "Cs2PaSe3", "space_group": "C2/m", "share_of_atoms": 0.75, "formation_energy_eV_per_atom": -1.623, "structure_is_by_analogy": true}, {"formula": "BaSe", "space_group": "Fm-3m", "share_of_atoms": 0.25, "formation_energy_eV_per_atom": -2.395, "structure_is_from": "the Materials Project"}], "energy_above_that_mixture_meV_per_atom": -3}, "notes_on_the_results": {"notes": ["The lowest orders that were compared lie within 1 meV per magnetic atom of each other, so in this method the crystal would order only below about 10 K, if at all, unless other pairs of spins couple more strongly.", "Through its 6 Se, Ba shares edges with 2 Ba and 4 Pa. Through its 6 Se, Pa shares edges with 4 Ba and 2 Pa. That count leaves out Cs.", "The magnetic order is undecided, since the lowest states are too close to rank with confidence.", "The gap depends on the order: in r²SCAN+rVV10 and on the same k-points, another state, with a net moment of 1.0 μB per formula unit, has a gap that is 0.13 eV narrower."]}, "run_times": {"relaxation_and_ground_state": ["The learned potential PET-MAD, first guess at the structure, which DFT may not use (8 atoms): 13 s on 4 vCPUs (Intel Xeon).", "r²SCAN+rVV10 single point, 2 runs (8 atoms): 14 s (72 k-points, light settings) and 21 s (36 k-points, spin-polarised) on 4 vCPUs (Intel Xeon).", "r²SCAN+rVV10 relaxation, 4 runs (spin-polarised): from 96 s (8 atoms, 140 k-points, 2 steps) to 3.6 min (16 atoms, 72 k-points, 2 steps) on 16 vCPUs (Intel Xeon), summing to 9.9 min.", "r²SCAN+rVV10 single point, 10 runs (spin-polarised): from 16 s (16 atoms, 40 k-points, light settings) to 66 s (8 atoms, 192 k-points) on 16 vCPUs, summing to 5.5 min.", "r²SCAN+rVV10 single point, 2 runs (8 atoms, 72 k-points, spin-polarised, light settings): 49 to 52 s each on 4 vCPUs (Intel Xeon).", "r²SCAN+rVV10 single point with band energies, 3 runs (16 atoms, spin-polarised): from 2.1 min (72 k-points, bands at 26 k-points) to 2.8 min (72 k-points, bands at 86 k-points) on 16 vCPUs (Intel Xeon), summing to 7.1 min.", "r²SCAN+rVV10+SOC single point with band energies, 2 runs (16 atoms, 24 k-points): 61 s (bands at 12 k-points) and 83 s (with a search for the band edges over many further k-points) on 16 vCPUs (Intel Xeon).", "Together these used 6.8 vCPU-hours."]}}